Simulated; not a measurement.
{"series": "On LaF₃(0001), one La atom takes one dmae after another", "what_changes": "their number", "about": "These values are gathered from the members' own records, and the series may have further members that aren't given here. A pair of members is compared in the methods that have both. The methods disagree on it if two put it in opposite orders, each by more than any stated margin, and it's otherwise too close to tell if one is within that margin. Signs are counted likewise. A percentage is null where the mean size is within the margin. Agreement between methods doesn't show that they're right.", "quantities": [{"quantity": "the energy to take up the last ligand from its acid, in eV", "methods_and_checks": ["A model of a step in thermal atomic layer etching. Materials and reagents are varied systematically, so this pair needn't be a known or workable etch. Each value is the energy of its equation's right side less the left, so a large positive one is a very unfavourable step. What isn't in square brackets is a gas. Each gas is the one written molecule, though some would condense or form dimers, as those of Al and Ga do strongly. Plane-wave PAW DFT, with no zero-point terms. Learned potentials proposed the structures, r²SCAN+rVV10 converged them, and any other method is a single point on those. RPBE has no dispersion term, so can put a state that dispersion binds, as it does a large adsorbed molecule, far too high. This sort missed our check against the temperatures at which chlorosilanes and TiCl₄ begin to etch fluoride powders, which tests only an order. Over 17 cases, the energy of an atom's whole removal from one flat face in r²SCAN+rVV10 put 28 of 38 like pairs (74%) in the measured order, where the mark was 75% and chance gives 50%. Those cases rest on seven slabs, and no other ligand or sort of surface was tested. With two or more ligands on the atom, one search alone can miss a far lower form. "], "members": [{"member": "1", "note": "[surface] + Hdmae → [La with 1 dmae] + HF. dmae is 2-dimethylaminoethoxide.", "r²SCAN+rVV10": -0.23, "HSE06-D3(BJ)": -0.33, "rev-vdW-DF2": -0.17, "RPBE": 0.79, "ωB97M-V": -0.31}, {"member": "2", "note": "[La with 1 dmae] + Hdmae → [La with 2 dmae] + HF. dmae is 2-dimethylaminoethoxide.", "r²SCAN+rVV10": -0.16, "HSE06-D3(BJ)": -0.28, "rev-vdW-DF2": -0.11, "RPBE": 0.91, "ωB97M-V": -0.27}, {"member": "3", "note": "[La with 2 dmae] + Hdmae → [La with 3 dmae] + HF. dmae is 2-dimethylaminoethoxide. Its own record lists a doubt.", "r²SCAN+rVV10": 0.03, "HSE06-D3(BJ)": -0.1, "rev-vdW-DF2": 0.09, "RPBE": 1.27, "ωB97M-V": -0.07}], "agreement": {"margin": 0.03, "all methods but RPBE": {"on_each_member's_sign": {"agree": 2, "disagree": 1}, "on_each_pair's_order": {"agree": 3, "disagree": 0}}, "all methods": {"on_each_member's_sign": {"agree": 0, "disagree": 3}, "on_each_pair's_order": {"agree": 3, "disagree": 0}}, "HSE06-D3(BJ) against r²SCAN+rVV10": {"on_each_member's_sign": {"agree": 2, "disagree": 0, "too_close_to_tell": 1}, "on_each_pair's_order": {"agree": 3, "disagree": 0}, "mean_difference": -0.117, "mean_absolute_difference_as_percent_of_the_mean_size": 83.3, "mean_absolute_difference_in_changes_between_members_as_percent_of_their_mean_size": 11.5}, "rev-vdW-DF2 against r²SCAN+rVV10": {"on_each_member's_sign": {"agree": 2, "disagree": 0, "too_close_to_tell": 1}, "on_each_pair's_order": {"agree": 3, "disagree": 0}, "mean_difference": 0.0567, "mean_absolute_difference_as_percent_of_the_mean_size": 40.5, "mean_absolute_difference_in_changes_between_members_as_percent_of_their_mean_size": 3.8}, "ωB97M-V against r²SCAN+rVV10": {"on_each_member's_sign": {"agree": 2, "disagree": 0, "too_close_to_tell": 1}, "on_each_pair's_order": {"agree": 3, "disagree": 0}, "mean_difference": -0.0967, "mean_absolute_difference_as_percent_of_the_mean_size": 69.0, "mean_absolute_difference_in_changes_between_members_as_percent_of_their_mean_size": 11.5}, "RPBE against r²SCAN+rVV10": {"on_each_member's_sign": {"agree": 0, "disagree": 2, "too_close_to_tell": 1}, "on_each_pair's_order": {"agree": 3, "disagree": 0}, "mean_difference": 1.11, "mean_absolute_difference_as_percent_of_the_mean_size": 792.9, "mean_absolute_difference_in_changes_between_members_as_percent_of_their_mean_size": 84.6}}}, {"quantity": "the energy for the atom to leave with its ligands, in eV", "methods_and_checks": ["A model of a step in thermal atomic layer etching. Materials and reagents are varied systematically, so this pair needn't be a known or workable etch. Each value is the energy of its equation's right side less the left, so a large positive one is a very unfavourable step. What isn't in square brackets is a gas. Each gas is the one written molecule, though some would condense or form dimers, as those of Al and Ga do strongly. Plane-wave PAW DFT, with no zero-point terms. Learned potentials proposed the structures, r²SCAN+rVV10 converged them, and any other method is a single point on those. RPBE has no dispersion term, so can put a state that dispersion binds, as it does a large adsorbed molecule, far too high. This sort missed our check against the temperatures at which chlorosilanes and TiCl₄ begin to etch fluoride powders, which tests only an order. Over 17 cases, the energy of an atom's whole removal from one flat face in r²SCAN+rVV10 put 28 of 38 like pairs (74%) in the measured order, where the mark was 75% and chance gives 50%. Those cases rest on seven slabs, and no other ligand or sort of surface was tested. With two or more ligands on the atom, one search alone can miss a far lower form. "], "members": [{"member": "1", "note": "[La with 1 dmae] → [vacancy] + LaF₂(dmae).", "r²SCAN+rVV10": 6.53, "HSE06-D3(BJ)": 6.22, "rev-vdW-DF2": 5.52, "RPBE": 2.63, "ωB97M-V": 6.82}, {"member": "2", "note": "[La with 2 dmae] → [vacancy] + LaF(dmae)₂.", "r²SCAN+rVV10": 6.96, "HSE06-D3(BJ)": 6.7, "rev-vdW-DF2": 5.91, "RPBE": 2.23, "ωB97M-V": 7.29}, {"member": "3", "note": "[La with 3 dmae] → [vacancy] + La(dmae)₃. Its own record lists a doubt.", "r²SCAN+rVV10": 7.23, "HSE06-D3(BJ)": 7.08, "rev-vdW-DF2": 6.14, "RPBE": 1.72, "ωB97M-V": 7.63}], "agreement": {"margin": 0.03, "all methods but RPBE": {"on_each_member's_sign": {"agree": 3, "disagree": 0}, "on_each_pair's_order": {"agree": 3, "disagree": 0}}, "all methods": {"on_each_member's_sign": {"agree": 3, "disagree": 0}, "on_each_pair's_order": {"agree": 0, "disagree": 3}}, "HSE06-D3(BJ) against r²SCAN+rVV10": {"on_each_member's_sign": {"agree": 3, "disagree": 0}, "on_each_pair's_order": {"agree": 3, "disagree": 0}, "mean_difference": -0.24, "mean_absolute_difference_as_percent_of_the_mean_size": 3.5, "mean_absolute_difference_in_changes_between_members_as_percent_of_their_mean_size": 22.9}, "rev-vdW-DF2 against r²SCAN+rVV10": {"on_each_member's_sign": {"agree": 3, "disagree": 0}, "on_each_pair's_order": {"agree": 3, "disagree": 0}, "mean_difference": -1.05, "mean_absolute_difference_as_percent_of_the_mean_size": 15.2, "mean_absolute_difference_in_changes_between_members_as_percent_of_their_mean_size": 11.4}, "ωB97M-V against r²SCAN+rVV10": {"on_each_member's_sign": {"agree": 3, "disagree": 0}, "on_each_pair's_order": {"agree": 3, "disagree": 0}, "mean_difference": 0.34, "mean_absolute_difference_as_percent_of_the_mean_size": 4.9, "mean_absolute_difference_in_changes_between_members_as_percent_of_their_mean_size": 15.7}, "RPBE against r²SCAN+rVV10": {"on_each_member's_sign": {"agree": 3, "disagree": 0}, "on_each_pair's_order": {"agree": 0, "disagree": 3}, "mean_difference": -4.71, "mean_absolute_difference_as_percent_of_the_mean_size": 68.2, "mean_absolute_difference_in_changes_between_members_as_percent_of_their_mean_size": 230.0}}}, {"quantity": "the energy of the whole removal from this site, in eV", "methods_and_checks": ["A model of a step in thermal atomic layer etching. Materials and reagents are varied systematically, so this pair needn't be a known or workable etch. Each value is the energy of its equation's right side less the left, so a large positive one is a very unfavourable step. What isn't in square brackets is a gas. Each gas is the one written molecule, though some would condense or form dimers, as those of Al and Ga do strongly. Plane-wave PAW DFT, with no zero-point terms. Learned potentials proposed the structures, r²SCAN+rVV10 converged them, and any other method is a single point on those. RPBE has no dispersion term, so can put a state that dispersion binds, as it does a large adsorbed molecule, far too high. This sort missed our check against the temperatures at which chlorosilanes and TiCl₄ begin to etch fluoride powders, which tests only an order. Over 17 cases, the energy of an atom's whole removal from one flat face in r²SCAN+rVV10 put 28 of 38 like pairs (74%) in the measured order, where the mark was 75% and chance gives 50%. Those cases rest on seven slabs, and no other ligand or sort of surface was tested. With two or more ligands on the atom, one search alone can miss a far lower form. "], "members": [{"member": "1", "note": "[surface] + Hdmae → [vacancy] + LaF₂(dmae) + HF.", "r²SCAN+rVV10": 6.3, "HSE06-D3(BJ)": 5.9, "rev-vdW-DF2": 5.35, "RPBE": 3.42, "ωB97M-V": 6.51}, {"member": "2", "note": "[surface] + 2 Hdmae → [vacancy] + LaF(dmae)₂ + 2 HF.", "r²SCAN+rVV10": 6.57, "HSE06-D3(BJ)": 6.09, "rev-vdW-DF2": 5.62, "RPBE": 3.93, "ωB97M-V": 6.72}, {"member": "3", "note": "[surface] + 3 Hdmae → [vacancy] + La(dmae)₃ + 3 HF. Its own record lists a doubt.", "r²SCAN+rVV10": 6.87, "HSE06-D3(BJ)": 6.38, "rev-vdW-DF2": 5.94, "RPBE": 4.68, "ωB97M-V": 6.98}], "agreement": {"margin": 0.03, "all methods but RPBE": {"on_each_member's_sign": {"agree": 3, "disagree": 0}, "on_each_pair's_order": {"agree": 3, "disagree": 0}}, "all methods": {"on_each_member's_sign": {"agree": 3, "disagree": 0}, "on_each_pair's_order": {"agree": 3, "disagree": 0}}, "HSE06-D3(BJ) against r²SCAN+rVV10": {"on_each_member's_sign": {"agree": 3, "disagree": 0}, "on_each_pair's_order": {"agree": 3, "disagree": 0}, "mean_difference": -0.457, "mean_absolute_difference_as_percent_of_the_mean_size": 6.9, "mean_absolute_difference_in_changes_between_members_as_percent_of_their_mean_size": 15.8}, "rev-vdW-DF2 against r²SCAN+rVV10": {"on_each_member's_sign": {"agree": 3, "disagree": 0}, "on_each_pair's_order": {"agree": 3, "disagree": 0}, "mean_difference": -0.943, "mean_absolute_difference_as_percent_of_the_mean_size": 14.3, "mean_absolute_difference_in_changes_between_members_as_percent_of_their_mean_size": 3.5}, "ωB97M-V against r²SCAN+rVV10": {"on_each_member's_sign": {"agree": 3, "disagree": 0}, "on_each_pair's_order": {"agree": 3, "disagree": 0}, "mean_difference": 0.157, "mean_absolute_difference_as_percent_of_the_mean_size": 2.4, "mean_absolute_difference_in_changes_between_members_as_percent_of_their_mean_size": 17.5}, "RPBE against r²SCAN+rVV10": {"on_each_member's_sign": {"agree": 3, "disagree": 0}, "on_each_pair's_order": {"agree": 3, "disagree": 0}, "mean_difference": -2.57, "mean_absolute_difference_as_percent_of_the_mean_size": 39.1, "mean_absolute_difference_in_changes_between_members_as_percent_of_their_mean_size": 121.1}}}, {"quantity": "the energy of the whole removal from the bulk crystal, in eV", "methods_and_checks": ["A model of a step in thermal atomic layer etching. Materials and reagents are varied systematically, so this pair needn't be a known or workable etch. Each value is the energy of its equation's right side less the left, so a large positive one is a very unfavourable step. What isn't in square brackets is a gas. Each gas is the one written molecule, though some would condense or form dimers, as those of Al and Ga do strongly. Plane-wave PAW DFT, with no zero-point terms. Learned potentials proposed the structures, r²SCAN+rVV10 converged them, and any other method is a single point on those. RPBE has no dispersion term, so can put a state that dispersion binds, as it does a large adsorbed molecule, far too high. This sort missed our check against the temperatures at which chlorosilanes and TiCl₄ begin to etch fluoride powders, which tests only an order. Over 17 cases, the energy of an atom's whole removal from one flat face in r²SCAN+rVV10 put 28 of 38 like pairs (74%) in the measured order, where the mark was 75% and chance gives 50%. Those cases rest on seven slabs, and no other ligand or sort of surface was tested. With two or more ligands on the atom, one search alone can miss a far lower form. "], "members": [{"member": "1", "note": "[La's share of the crystal] + Hdmae → LaF₂(dmae) + HF.", "r²SCAN+rVV10": 4.57, "HSE06-D3(BJ)": 4.43, "rev-vdW-DF2": 3.96, "RPBE": 2.75, "ωB97M-V": 4.74}, {"member": "2", "note": "[La's share of the crystal] + 2 Hdmae → LaF(dmae)₂ + 2 HF.", "r²SCAN+rVV10": 4.84, "HSE06-D3(BJ)": 4.62, "rev-vdW-DF2": 4.23, "RPBE": 3.27, "ωB97M-V": 4.95}, {"member": "3", "note": "[La's share of the crystal] + 3 Hdmae → La(dmae)₃ + 3 HF. Its own record lists a doubt.", "r²SCAN+rVV10": 5.14, "HSE06-D3(BJ)": 4.91, "rev-vdW-DF2": 4.55, "RPBE": 4.02, "ωB97M-V": 5.21}], "agreement": {"margin": 0.03, "all methods but RPBE": {"on_each_member's_sign": {"agree": 3, "disagree": 0}, "on_each_pair's_order": {"agree": 3, "disagree": 0}}, "all methods": {"on_each_member's_sign": {"agree": 3, "disagree": 0}, "on_each_pair's_order": {"agree": 3, "disagree": 0}}, "HSE06-D3(BJ) against r²SCAN+rVV10": {"on_each_member's_sign": {"agree": 3, "disagree": 0}, "on_each_pair's_order": {"agree": 3, "disagree": 0}, "mean_difference": -0.197, "mean_absolute_difference_as_percent_of_the_mean_size": 4.1, "mean_absolute_difference_in_changes_between_members_as_percent_of_their_mean_size": 15.8}, "rev-vdW-DF2 against r²SCAN+rVV10": {"on_each_member's_sign": {"agree": 3, "disagree": 0}, "on_each_pair's_order": {"agree": 3, "disagree": 0}, "mean_difference": -0.603, "mean_absolute_difference_as_percent_of_the_mean_size": 12.4, "mean_absolute_difference_in_changes_between_members_as_percent_of_their_mean_size": 3.5}, "ωB97M-V against r²SCAN+rVV10": {"on_each_member's_sign": {"agree": 3, "disagree": 0}, "on_each_pair's_order": {"agree": 3, "disagree": 0}, "mean_difference": 0.117, "mean_absolute_difference_as_percent_of_the_mean_size": 2.4, "mean_absolute_difference_in_changes_between_members_as_percent_of_their_mean_size": 17.5}, "RPBE against r²SCAN+rVV10": {"on_each_member's_sign": {"agree": 3, "disagree": 0}, "on_each_pair's_order": {"agree": 3, "disagree": 0}, "mean_difference": -1.5, "mean_absolute_difference_as_percent_of_the_mean_size": 31.0, "mean_absolute_difference_in_changes_between_members_as_percent_of_their_mean_size": 122.8}}}]}